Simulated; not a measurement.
{"formula": "Ca2Ni3", "space_group": "Cmce", "property": "surface energy and work function", "of": {"face": "(0 0 1)", "terminations": ["Ni, with Ca at 0.71 Å beneath it as cut", "Ca, with 2 Ni at 1.15 Å beneath it as cut"]}, "method": {"name": "r²SCAN on a slab", "program": "dft", "known_error": "In our r²SCAN tests, work functions were 0.2 eV too low on average and up to 0.7 (37 faces of 16 crystals), and five elements' mean surface energies within 21% of measurement; compounds' are untested."}, "notes": ["The slab has no spin, so any moment that Ni would take up at the face is left out.", "The surface stress is rough: in our test on one face of a metal, it went from 0.8 to 1.9 N/m with the mesh and the thickness.", "The cut breaks 33.6 Ca–Ni (2.93 to 3.39 Å), 12.6 Ca–Ca (3.35 to 3.37 Å) and 8.4 Ni–Ni (2.38 Å) bonds per nm², for the two new faces together.", "The slab's two sides differ, so its energy and stress are their means, and any pair of numbers is in the order of the terminations.", "The slab is bare and stoichiometric. A learned potential (PET-OMat) chose its cut and starting positions, from which r²SCAN relaxed it, with its middle held. A reconstruction may have been missed, and no other thickness was tried."], "values": {"mean_surface_energy_J_per_m2": 1.37, "work_function_eV": [3.12, 2.36], "mean_tensile_surface_stress_averaged_over_directions_N_per_m": 1.8, "outer_atoms_move_out_from_slab_middle_A": [{"Ni": -0.18}, {"Ca": 0.02}]}, "structure": {"cell": {"a": 4.913, "b": 9.686, "c": 7.449}, "sites": [["Ca", "8f", 0, 0.158, 0.4048], ["Ni", "4a", 0, 0, 0], ["Ni", "8e", 0.25, 0.4144, 0.25]], "relaxed_in": "r²SCAN", "starting_structure": "a calculated one, made by putting other elements into a structure from the Materials Project or the Crystallography Open Database and relaxing it with the learned potential PET-OMat", "slab": {"atoms": 20, "thickness_A": 14.9, "surface_cell": {"a": 4.91, "b": 5.43, "gamma": 63.1}}}, "ground_state": {"method": "r²SCAN", "program": "dft", "energy_above_hull_meV_per_atom": 9, "magnetic_order": "none"}, "notes_on_the_results": {"notes": ["Another cut of this face gives 1.35 J/m²."]}, "run_times": {"this_property": ["The learned potential PET-OMat, first guess at the structure, which DFT may not use (10 atoms): 11 s on 4 vCPUs (AMD EPYC).", "The learned potential PET-OMat, screening and relaxations of candidate slabs, 3 runs (at most 112 atoms): from 50 s (1 face) to 4.2 min (13 faces) on 16 vCPUs (AMD EPYC), summing to 5.9 min.", "r²SCAN relaxation in a fixed cell, 5 runs (cell with vacuum): from 50 s (30 atoms, 40 k-points, 4 steps) to 3.0 min (60 atoms, 21 k-points, 4 steps) on 16 vCPUs (Intel Xeon), summing to 10 min.", "r²SCAN single point, 10 runs: from 19 s (10 atoms, 1,089 k-points) to 4.0 min (40 atoms, 70 k-points, cell with vacuum) on 16 vCPUs (Intel Xeon), summing to 16 min.", "Together these used 8.5 vCPU-hours.", "These runs were for 5 cuts of its faces together."]}}